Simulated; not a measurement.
{"formula": "Au4InSn2Bi", "space_group": "I4/mmm", "property": "electric field gradients and quadrupole couplings", "method": {"name": "r²SCAN", "program": "dft", "known_error": "These runs use's own PAW data, which differ from the ground state's."}, "notes": ["Spin–orbit coupling is left out, which can move the gradients at and beside Au, In, Sn and Bi. In our tests it moved some heavy elements' by next to nothing, and Bi's in Bi₂Se₃ by over half."], "structure": {"cell": {"a": 5.753, "c": 11.435}, "sites": [["Au", "4c", 0, 0.5, 0], ["Au", "4e", 0, 0, 0.2413], ["In", "2a", 0, 0, 0], ["Sn", "4d", 0, 0.5, 0.25], ["Bi", "2b", 0, 0, 0.5]], "relaxed_in": "r²SCAN", "starting_structure": "a calculated one from the Alexandria database"}, "values": {"sites": {"Au1": {"Vzz_1e21_V_per_m2": 8.37, "asymmetry": 0.59, "isotope": "197Au", "quadrupole_coupling_size_MHz": 111, "highest_NQR_line_MHz": 58.5}, "Au2": {"Vzz_1e21_V_per_m2": null}, "In": {"Vzz_1e21_V_per_m2": -6.78, "asymmetry": 0.0, "isotope": "115In", "quadrupole_coupling_size_MHz": 127, "highest_NQR_line_MHz": 21.1}, "Sn": {"Vzz_1e21_V_per_m2": -2.3, "asymmetry": 0.0}, "Bi": {"Vzz_1e21_V_per_m2": 12.1, "asymmetry": 0.0, "Vzz_axis": "along c (towards a neighbouring Au)", "isotope": "209Bi", "quadrupole_coupling_size_MHz": 123, "highest_NQR_line_MHz": 20.5}}}, "ground_state": {"method": "r²SCAN", "program": "dft", "energy_above_hull_meV_per_atom": 58, "magnetic_order": "none"}, "notes_on_the_results": {"notes": ["The gradients are for atoms at rest. Vzz is the tensor's principal value of largest size. A coupling is the size of eQVzz/h, for the isotope's tabulated quadrupole moment Q (Stone, IAEA, INDC(NDS)-0833, 2021, and for Bi arXiv:2503.19488). A site's number counts its element's sites in the structure's order.", "In 10²¹ V/m², Vzz comes out as −1.7 (asymmetry 0.00) at Au2. That isn't given as a value, since it changes much with the k-points.", "By Löwdin's projections in the DFT code, Bi's p orbital along the axis of Vzz holds 1.06 electrons, and the two across it 1.08 each on average. These counts move charge from anions to cations, so they compare only between sites with like neighbours, and to about 0.03 electron. In our tests an imbalance of under 0.2 electron followed the gradient poorly.", "The gradient at Au1 is less sure than the known error says. Those of linear gold(I) were 11 to 38% too small, and those of square-planar gold(III) up to 1.9 mm/s off, most of all where the measured one is near zero.", "At Au1, In and Sn, a coarser mesh of k-points may change the gradient by up to a quarter, or by 0.04 × 10²¹ V/m² where it is small."]}, "run_times": {"this_property": ["r²SCAN single point with electric field gradients (8 atoms, 2,000 k-points): 46 s on 4 vCPUs (Intel Xeon).", "r²SCAN single point with electric field gradients on a coarser k-mesh as a check (8 atoms, 972 k-points): 45 s on 4 vCPUs (Intel Xeon).", "r²SCAN single point (8 atoms, 432 k-points): 21 s on 4 vCPUs (AMD EPYC).", "Together these used 7.5 vCPU-minutes."]}}